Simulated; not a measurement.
{"formula": "MnFe2Zn", "space_group": "P4/mmm", "property": "relaxed structure and formation energy", "method": {"name": "r²SCAN", "program": "dft", "known_error": "On magnetic metals in our tests, it missed measured formation enthalpies by 0.08 eV per atom and volumes by 2% on average. Its competing phases and elements may have used any of our builds. Put on one zero, their energies agreed within 0.13 meV per atom in nine of ten, but about one magnetic run in fifty ended in another state."}, "notes": ["A learned potential took the relaxation's first steps, and DFT finished it. No distortion of lower symmetry was looked for, except any that an order of spins or orbitals brings, so the crystal may be unstable against one.", "The hull is built from a list of measured and predicted phases of these elements, in the same method. Most of those were relaxed by a learned potential and then loosely by DFT, which in a few left the potential's cell as it was.", "In our tests the cohesive energies of 22 transition metals missed by 0.4 eV per atom on average, and a compound carries its elements' errors in proportion.", "The states at the Fermi level are averaged over about 0.1 eV.", "The formation energy is relative to antiferromagnetic δ-Mn (lower in r²SCAN than its usual form), ferromagnetic bcc Fe and hcp Zn.", "r²SCAN puts the magnetic metals Cr, Fe and Co too low in energy beside many of their compounds, so one that has been made can seem unstable, most of all where that element is among its competing phases. In our tests, the formation energies of CoSb, Co₂P, Zr₂Co, HfCo₂, FeGe, FeSi and Cr₃Si lay about 0.1 to 0.2 eV per atom above measured ones, but those of Pt's alloys with Cr or Fe (CrPt₃, FePt, FePt₃ and Fe₃Pt) lay about as far below.", "r²SCAN can give a metal moments that are too large, or that the real one lacks, and can choose the wrong order."], "structure": {"cell": {"a": 2.547, "c": 7.971}, "sites": [["Mn", "1a", 0, 0, 0], ["Fe", "2h", 0.5, 0.5, 0.2545], ["Zn", "1b", 0, 0, 0.5]], "relaxed_in": "r²SCAN", "before_relaxation": {"source": "a calculated one from the Alexandria database", "space_group": "P4/mmm", "cell": {"a": 2.542, "c": 7.288}, "sites": [["Mn", "1a", 0, 0, 0], ["Fe", "2h", 0.5, 0.5, 0.2362], ["Zn", "1b", 0, 0, 0.5]]}}, "values": {"formation_energy_eV_per_atom": 0.073, "energy_above_hull_meV_per_atom": 129, "cohesive_energy_eV_per_atom": 3.43, "band_gap_eV": 0.0, "states_at_fermi_level_per_eV_per_atom": 0.63, "unenhanced_sommerfeld_coefficient_mJ_per_K2_per_mol_of_atoms": 1.48, "density_g_per_cm3": 7.45, "volume_Å3_per_atom": 12.92, "magnetic_order": "ferromagnetic", "kind_of_order_is_decided_in_this_method": true, "net_moment_μB_per_formula_unit": 8.88, "dimensions_of_bonding": 3, "is_polar": false, "nearest_neighbours_Å": {"Fe–Fe": 2.55, "Mn–Mn": 2.55, "Zn–Zn": 2.55}, "neighbours": {"Mn": "4 Mn at 2.55 Å and 8 Fe at 2.71 Å [cuboctahedron]", "Fe": "4 Fe at 2.55 Å, 4 Zn at 2.66 Å and 4 Mn at 2.71 Å [cuboctahedron]", "Zn": "4 Zn at 2.55 Å and 8 Fe at 2.66 Å [cuboctahedron]"}, "shortest_distances_of_other_pairs_Å": {"Mn–Zn": 3.99}, "lowest_mixture_of_other_formulas": [{"formula": "MnZn", "space_group": "Pm-3m", "share_of_atoms": 0.5, "formation_energy_eV_per_atom": -0.111, "structure_is_from": "the Materials Project"}, {"formula": "Fe", "share_of_atoms": 0.5}], "energy_above_that_mixture_meV_per_atom": 129}, "notes_on_the_results": {"notes": ["No other structure of this formula was found to lie lower."]}, "run_times": {"relaxation_and_ground_state": ["The learned potential PET-OMat, first guess at the structure, which DFT may not use (4 atoms): 8 s on 4 vCPUs (AMD EPYC).", "r²SCAN single point, 24 runs (spin-polarised): from 5 s (4 atoms, 588 k-points, light settings) to 21 s (8 atoms, 300 k-points, light settings) on 4 vCPUs (AMD EPYC), summing to 4.2 min.", "r²SCAN single point, 3 runs (spin-polarised): from 8 s (8 atoms, 400 k-points, light settings) to 13 s (16 atoms, 192 k-points, light settings) on 16 vCPUs (AMD EPYC), summing to 33 s.", "r²SCAN relaxation, 2 runs (4 atoms, spin-polarised): 20 s (726 k-points, 5 steps) and 48 s (864 k-points, 18 steps) on 4 vCPUs (AMD EPYC).", "r²SCAN relaxation, 5 runs (spin-polarised): from 10 s (8 atoms, 392 k-points, 4 steps) to 33 s (16 atoms, 200 k-points, 9 steps) on 16 vCPUs (AMD EPYC), summing to 95 s.", "r²SCAN single point with band energies (4 atoms, 3,888 k-points, bands at 355 k-points, spin-polarised): 14 s on 16 vCPUs (AMD EPYC).", "Together these used 60 vCPU-minutes."]}}